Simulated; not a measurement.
{"fragment": "SiH3SiH2SiH2", "formula": "Si3H7", "covered_by": "Ni*, 24 in the cell, or 22.9 a nm²", "face": "δ-Ni₂Si(100)", "about": "Part of a network of reactions for the thermal atomic layer deposition of Ni2Si on itself. The slab was cut from the crystal at rev-vdW-DF2's lattice (a = 5.016, b = 3.715, c = 7.040 Å), and is 6.9 Å thick, with its lowest 44% of atoms held and Ni outermost. In rev-vdW-DF2 it had the lowest surface energy, by only 1 to 3%, of 57 endings of 9 low-index faces that aren't polar, each in its smallest cell, at chemical potentials midway between those of the film's equilibria with its two neighbouring solids. In rev-vdW-DF2's tests of this slab with Cl, CO and an adatom, a finer k-mesh than the energies' moved an energy of adsorption by up to 0.007 eV (0.5%), a wider cell (where the site was the same) by 0.009 eV (0.7%), and more held layers by 0.07 eV (5.0%), where the percentages are of those energies' mean size. The film is taken to be this form of the crystal, though it may grow in another, or be amorphous.", "method": "Plane-wave PAW DFT in our DFT code. rev-vdW-DF2 made the structures and vibrations, from starts that learned potentials proposed, and r²SCAN+rVV10, optB88-vdW and RPBE are single points on those structures. optB88-vdW is close kin to rev-vdW-DF2, so their agreement shows little. RPBE has no dispersion, so it binds large fragments too weakly, to the slab and to each other. A star marks what is adsorbed. Energies are electronic, with no zero-point energy unless they say so. PET-MAD ran with D3 dispersion. The slab is Ni48Si24, with its lowest 32 atoms held, in a cell of 1.05 nm² by 27.5 Å, with a dipole correction. Its k-mesh is 2×2 shifted for structures and 3×3 for energies, which are extrapolated from a Gaussian smearing of 0.2 eV. Each energy had a search for lower electronic states. rev-vdW-DF2's also tested for a magnet, and the other methods have spin only where it found one. In a bond or a structure the slab's atoms are marked (s) and the layer's (l), and z is from the slab's highest atom under the layer alone. Atoms count as bonded within 1.22 times the sum of their covalent radii plus 0.1 Å, and hollows of different stacking aren't told apart. Wavenumbers are with the slab held still, so by the reduced mass the stretch of a bond to one of its atoms is too low, by up to about half where that atom is much the lighter. The layer is held still too, so the stretch of a heavy atom's bond to one of its light atoms can be several times too low. The layer serves as the surface. Its atoms stay near their places in the lowest arrangement found in which all touch the slab, and none of the slab's moves by over about 1.8 Å. Each energy is taken against that layer alone. Whatever the equation names is added to the whole layer. Whether such a layer would form, or last at a process's temperature, isn't tested here.", "the_layer_alone_in_rev-vdW-DF2": {"copies_by_their_bonds": {"Ni to 1 Ni": 8, "Ni to 3 Ni and 2 Si": 4, "Ni to 3 Ni": 4, "Ni to 1 Ni and 1 Si": 4, "Ni to 4 Ni and 1 Si": 4}, "contacts_of_bonding_length_between_copies": {"Ni–Ni": 72}}, "known_errors": ["Against 9 binding energies of H, O and small molecules on Ru, Rh and Ir, derived from measurements, the mean absolute error was 0.33 eV (29% of the mean size) in rev-vdW-DF2, 0.49 (43%) in r²SCAN+rVV10, 0.33 (29%) in optB88-vdW and 0.29 (25%) in RPBE. In rev-vdW-DF2, all of them were too strong. RPBE's error is mostly that of NH₃ and two alkanes, which it binds too weakly or not at all. In rev-vdW-DF2, 7 differences between them of over 0.2 eV (0.61 on average) were 25% off, and 100% had the right sign. So rev-vdW-DF2 missed our pass mark (0.2 eV and 25%, with differences under 50% off and 85% right in sign). Trends between faces are barely tested. No measured case had a halogen, a precursor or a large ligand, or was on Mo or a compound.", "That check is of clean faces. Among spectators only two values were checked, water's binding among O on Ru and CO's barrier to burning among O on Rh (with 0.44 of a layer, against the measured 0.5), and the mean absolute error was 0.18 eV (20% of the mean size) in rev-vdW-DF2, 0.33 (37%) in r²SCAN+rVV10, 0.18 (21%) in optB88-vdW and 0.27 (30%) in RPBE. These are too few for a pass.", "A lower arrangement may exist. A fragment that is no step's reactant has seldom had such a start.", "Of 161 random states and tops on covered faces, a search twice as long from another seed found one lower by over 0.1 eV for 29 (18%), by 1.12 eV at most, and only a higher one for 25. It found one for 1 of the 2 that had none.", "In 14 random cases with no spin in the narrower cells, VASP's r²SCAN+rVV10 gave the saddles' heights over their two ends within 0.008 eV of this program's on average (1.0% of their mean size), and 0.04 eV at worst."], "search": "The learned potential PET-MAD relaxed 112 starts, and then 64 changes to the lowest. Another learned potential relaxed the lowest again, with more starts. DFT relaxed 2 of the proposed structures.", "reaction": "3 SiH4(g) → SiH3SiH2SiH2* + 2.5 H2(g)", "its_energy_eV": {"covered": {"rev-vdW-DF2": -2.81, "r²SCAN+rVV10": -2.84, "optB88-vdW": -2.61, "RPBE": -1.77, "range": "1.07 eV, 43% of their mean size (0.23 eV without RPBE)", "signs": "agree"}, "clean": {"rev-vdW-DF2": -3.74, "r²SCAN+rVV10": -4.16, "optB88-vdW": -3.29, "RPBE": -2.49}}, "rise_from_the_clean_face_eV": {"rev-vdW-DF2": 0.93, "r²SCAN+rVV10": 1.31, "optB88-vdW": 0.68, "RPBE": 0.72, "range": "0.63 eV, 69% of their mean size (0.63 eV without RPBE)", "signs": "agree"}, "in_rev-vdW-DF2": {"bonded": "Si to 4 Ni; H to 1 Ni (×3); Si to 1 Ni", "bonded_on_the_clean_face": "Si to 3 Ni and 2 Si; H to 1 Ni (×4); Si to 2 Ni (×2)", "bonds_to_the_slab_Å": {"Si1–Ni(l)": [2.22, 2.24, 2.35, 2.5], "H2–Ni(l)": [1.58], "H3–Ni(l)": [1.68], "Si4–Ni(l)": [2.32], "H5–Ni(l)": [1.58]}, "own_bonds_Å": {"Si1–H2": 1.71, "Si1–H3": 1.65, "Si1–Si4": 2.33, "Si4–H5": 1.66, "Si4–H6": 1.49, "Si4–Si7": 2.35, "Si7–H8": 1.49, "Si7–H9": 1.49, "Si7–H10": 1.49}, "bader_charge_e": 0.24, "bader_charges_e": {"Si1": 1.06, "Si4": 1.13, "Si7": 2.04}, "work_function_eV": {"the_layer_alone": 4.95, "with_it": 4.67}, "moment_of_the_cell_μB": {"the_layer_alone": 10.81, "with_it": 8.4}, "wavenumbers_cm-1": "34 52 93 106 143 190 204 263 299 402 406 469 482 506 551 621 684 840 907 913 942 989 1222 1440 1526 1562 2135 2142 2156 2164", "structure_Å": "Si1 0.00 0.00 3.31; H2 1.61 0.04 3.89; H3 -0.46 -1.54 3.66; Si4 -0.80 1.67 4.73; H5 -1.06 3.02 3.80; H6 -2.11 1.42 5.39; Si7 0.90 2.43 6.16; H8 0.50 3.72 6.79; H9 1.18 1.42 7.22; H10 2.13 2.64 5.33; Ni(l) -0.22 0.07 1.11; Ni(l) 0.18 -2.07 2.21; Ni(l) -0.78 2.21 2.47; Ni(l) 2.03 -0.26 2.40"}, "doubts": ["Some of these results are doubtful; see the notes after them."], "notes_on_the_results": {"doubts": ["SiH3SiH2SiH2* has a moment in r²SCAN+rVV10 that differs from rev-vdW-DF2's by over 2 μB, so that energy may include the slab's own magnetism.", "The layer alone has a moment in r²SCAN+rVV10 that differs from rev-vdW-DF2's by over 2 μB, so that energy may include the slab's own magnetism."]}, "run_times": ["a search for a fragment's layers with the learned potential PET-MAD (97 atoms): 2,556 s on 16 vCPUs (AMD EPYC).", "anneals by molecular dynamics, and relaxations with a learned potential, and not DFT (96 atoms): 114 s on one shared H100.", "relaxations with a learned potential, and not DFT, 2 runs (96 to 106 atoms): 1 to 16 s each on one shared H100.", "rev-vdW-DF2 relaxation of a slab in our DFT code, 7 runs (96 to 106 atoms): 242 to 833 s each on 16 vCPUs (AMD EPYC, Intel Xeon).", "rev-vdW-DF2 single point on a slab in our DFT code, with a search for lower electronic states, 3 runs (96 atoms): 281 to 377 s each on 16 vCPUs (AMD EPYC, Intel Xeon).", "a search for a fragment's poses with the learned potential PET-MAD (106 atoms): 1,440 s on 16 vCPUs (Intel Xeon).", "r²SCAN+rVV10 single point on a slab in our DFT code, with a search for lower electronic states (96 atoms): 3,176 s on 16 vCPUs (Intel Xeon).", "optB88-vdW single point on a slab in our DFT code, with a search for lower electronic states (96 atoms): 814 s on 16 vCPUs (Intel Xeon).", "RPBE single point on a slab in our DFT code, with a search for lower electronic states (96 atoms): 301 s on 16 vCPUs (Intel Xeon).", "rev-vdW-DF2 single point on a slab in our DFT code, with a search for lower electronic states (106 atoms): 152 s on 32 vCPUs (AMD EPYC).", "rev-vdW-DF2 force constants of an adsorbate by finite differences in our DFT code, 2 runs (106 atoms): 1,013 to 1,127 s each on 16 vCPUs (AMD EPYC).", "r²SCAN+rVV10 single point on a slab in our DFT code, with a search for lower electronic states (106 atoms): 932 s on 32 vCPUs (AMD EPYC).", "optB88-vdW single point on a slab in our DFT code, with a search for lower electronic states (106 atoms): 176 s on 32 vCPUs (AMD EPYC).", "RPBE single point on a slab in our DFT code, with a search for lower electronic states (106 atoms): 145 s on 32 vCPUs (AMD EPYC)."]}